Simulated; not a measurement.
{"property": "capture of carriers at a defect's level", "host": "monoclinic HfO₂", "formula": "HfO2", "space_group": "P2_1/c", "defect": "C on a site of O next to Ca on a site of Hf", "symbol": "C_O–Ca_Hf", "level": "(+1/0)", "lies_on": "site 2 of O's 2 kinds (3 Hf at a mean 2.08 Å in the crystal)", "method": "Every value is calculated by DFT, and not measured, in our plane-wave PAW DFT code. Each is under its method's name: the screened hybrid HSE06; DD-r²SCAN, which is r²SCAN with a share of 1/ε∞ = 0.22 of unscreened exact exchange; the middle-range hybrid HISS; or plain r²SCAN, whose gap is too narrow. The cell has 144 sites, on r²SCAN's lattice, with one mean-value k-point and smooth cutoffs centred on 510 eV (HSE06 and HISS) and 540 eV (DD-r²SCAN and r²SCAN). Each charge's start came from a search of many sites, shapes and spins in r²SCAN and HSE06, on an earlier build. HSE06 relaxed those starts. To find two states that a downhill path joins, one charge's structure is then given the other charge and relaxed. Each method relaxed both states at those spins, and followed each along the line through the minima, with closed shells kept unpolarised. Lower electronic states were searched for at both minima's structures, and not at the other points. The points take a looser SCF tolerance than the default, which moved a test's energy by under 0.2 meV. Where the carrier leaves its orbital on the defect, the difference of the two curves is extended as a straight line. Levels have Kumagai and Oba's correction (Phys. Rev. B 89, 195205), and count from that method's own band edges. The ions beyond the cell are added, as a second vibration that a point charge displaces, to the relaxation energies, Huang–Rhys factors, light, barriers and cross-sections. Cross-sections follow Alkauskas, Yan and Van de Walle (Phys. Rev. B 90, 075202), on each method's anharmonic curves. All take HSE06's electron–phonon coupling with the bands within 26 meV of the edge, uncorrected for the cell's charge, and a point charge's Sommerfeld factor at HSE06's harmonic mean mass. That analysis is by our own code. There is no spin–orbit coupling, dispersion term, vibrational entropy or narrowing of the gap by vibrations.", "lab_check": {"result": "This kind missed most of the marks that were set before it was compared with measurements. Only its levels passed. The figures are HSE06's, mostly for Si, Ge and GaN, and no gate oxide or silicon nitride was checked.", "levels": "Passed in HSE06 and DD-r²SCAN, and missed in the other two. 55 of 57 were found, and missed by 0.13 eV on average (10% of the gap), and by up to 0.67. DD-r²SCAN's missed by 0.13, HISS's by 0.18 and r²SCAN's by 0.28. Differences within a host missed by 0.14 eV, which is 90% of their mean size, though those over 0.2 eV had the right sign in 93% of pairs. The only three in oxides (Ga₂O₃ and ZnO) were all about 0.4 eV too shallow (34 to 71% of their depth). HSE06's gaps of GaN and AlN are 8% too narrow, and the other hybrids' 5 to 16% too wide. Oxides' gaps may be further off.", "relaxation_energies": "Missed. 20 were too large by 0.17 eV on average (53% of the measured mean), as an offset and not a factor, and the other hybrids' were larger still. In GaN about 0.07 eV of that comes from how the measured ones are defined. Changes within a host were good to 28%, and those over 0.1 eV had the right sign in 96% of pairs. Ten phonon energies were 37% too low, largely as they leave out the ions beyond the cell.", "light": "Missed. All 16 energies were too low, by 0.45 eV on average (17%; DD-r²SCAN's missed by 12% and HISS's by 11%) and by up to 1.3 in ZnO, though changes over 0.2 eV within a host all had the right sign. Ten widths in GaN were within 11% on average, but their order was unreliable.", "cross_sections": "Missed badly. 30 of 44 got a value. The 16 that release under three times their relaxation energy were off by a median factor of 10, and by up to 10⁵. The other 14 were off by a median factor of about 6,000, and by up to 10¹⁰ or more, nearly all too low, as were all 7 at attractive centres.", "barriers": "Missed. The cross-sections' own had a value for only 11, which missed by 0.02 eV on average, or as much as their size. Of the 16 classical barriers on the curves, 8 were under 0.1 eV, and the rest were 0.12 to 2.3 eV. So a high barrier or a small cross-section here doesn't show that the real capture is slow."}, "known_error": "A random sample, of 69 levels of 25 defects, was repeated in HSE06 in a cell about twice as large, at one k-point. In gaps over 2 eV the levels moved by 0.3% of the gap on average, the relaxation energies by 1.5% of their mean and the barriers by 5% of theirs. In narrower gaps those were 1.3%, 7% and 27%, the last mostly in a few cases. Cross-sections typically moved under twofold, but at worst by over 10⁵ (in Ge). By the later, fuller set of those repeats, about one in nine distances between the minima, and one in seven Huang–Rhys factors, moved by 10% or more. Searching 26 crossings in all coordinates changed their barriers by about 20% of their mean, and lowered 5 by over 0.1 eV. In a small cell, VASP's HSE06 repeated 172 sums of the two relaxation energies to 0.3% of their mean in the wider gaps, and to 0.5% in the narrower. In one more it ended in another electronic state, and was 55% higher. A barrier that rests on an extended curve is rough. Searching 61 defects again, with three times the random moves, found a lower state at 7 of their 183 stable charges (4%).", "definitions": "Q is the mass-weighted distance along the straight line from the higher charge's minimum (x = 0) to the lower's (x = 1). A charge's relaxation energy is its energy at the other's structure above its own minimum. Its phonon energy is from the cell's curvature along Q about that minimum, and its Huang–Rhys factor counts the phonons in its relaxation. A barrier on the curves is the least classical energy at which the two states meet, with the carrier at its band's edge. Tunnelling or a crossing off the line can make a real activation energy far lower, and a repulsive centre's field adds to it. Marcus's is (released − λ)²/4λ, for the mean relaxation energy λ, where the two are within twofold. A capture is inverted if it releases more than the final charge's relaxation energy. Light's energies are vertical ones, between the level and that band's edge. They're given where they lie in the gap and both charges keep the carrier on the defect, and don't show that it glows. A width is at half height, for a Gaussian. It takes one vibration along the line for all those in the cell, and so is narrower than they would give wherever soft and stiff ones both take part. A cross-section is for direct capture by many phonons alone, into one final structure, and is the coefficient over √(3kT/m), with the density-of-states mass. It leaves out capture through excited or hydrogen-like states, other vibrations, Auger capture and light, so a real one can be far larger. The carrier is taken to be in its band, though many oxides trap holes by themselves. A host's atom between the sites, with an empty site beside it, has sometimes just swung aside by about 1 Å, with its bonds whole. A small v is a vacancy.", "notes_with_values_in_HSE06_unless_they_name_another_method": ["In this host HSE06 traps a hole with no defect, about 0.11 eV from its band's edge. So a defect binds one only by as much as its level is deeper than that.", "Some of these results are doubtful; see the notes after them."], "band_gap_eV": {"HSE06": 5.72, "DD-r²SCAN": 6.58, "HISS": 6.58, "r²SCAN": 4.59}, "level_above_valence_band_eV": {"HSE06": 5.13, "DD-r²SCAN": 5.61, "HISS": 5.86, "r²SCAN": 4.29}, "distance_between_the_minima_u½Å": {"HSE06": 2.48, "DD-r²SCAN": 2.55, "HISS": 2.55, "r²SCAN": 2.4}, "longest_move_of_an_atom_Å": {"HSE06": 0.14, "DD-r²SCAN": 0.14, "HISS": 0.14, "r²SCAN": 0.13}, "part_of_each_relaxation_energy_from_ions_beyond_the_cell_eV": 0.28, "states": [{"charge": 1, "net_spin_μB": 1, "structure_in_HSE06": "One O lies between the sites, with 1 C at 1.34 Å, 1 Hf at 2.11 Å, 1 Ca at 2.31 Å and 3 O at 2.33 to 2.62 Å. One C lies between the sites, with 2 O at 1.34 to 1.43 Å, 2 Hf at 2.28 to 2.51 Å and 1 Ca at 2.67 Å. One Ca lies on a 7-fold site of Hf, with 6 O at 2.17 to 2.34 Å and 1 C at 2.67 Å. A 3-fold site of O is empty, 2.03 Å from the O, 1.09 Å from the C and 2.21 Å from the Ca. A 3-fold site of O is empty, 1.04 Å from the O, 2.33 Å from the C and 2.15 Å from the Ca. The two empty sites are 2.79 Å apart.", "relaxation_energy_eV": {"HSE06": 1.07, "DD-r²SCAN": 1.13, "HISS": 1.16, "r²SCAN": 0.98}, "phonon_energy_meV": {"HSE06": 33, "DD-r²SCAN": 33, "HISS": 34, "r²SCAN": 32}, "Huang_Rhys_factor": {"HSE06": 27.0, "DD-r²SCAN": 29.0, "HISS": 30.0, "r²SCAN": 25.0}}, {"charge": 0, "net_spin_μB": 2, "structure_in_HSE06": "One O lies between the sites, with 1 C at 1.35 Å, 1 Hf at 2.10 Å, 1 Ca at 2.32 Å and 3 O at 2.34 to 2.63 Å. One C lies between the sites, with 2 O at 1.35 to 1.42 Å, 2 Hf at 2.27 to 2.47 Å and 1 Ca at 2.67 Å. One Ca lies on a 7-fold site of Hf, with 6 O at 2.18 to 2.35 Å and 1 C at 2.67 Å. A 3-fold site of O is empty, 2.06 Å from the O, 1.12 Å from the C and 2.19 Å from the Ca. A 3-fold site of O is empty, 1.02 Å from the O, 2.32 Å from the C and 2.16 Å from the Ca. The two empty sites are 2.79 Å apart.", "relaxation_is_a_rough_one_from_an_extended_curve_in": "HSE06, DD-r²SCAN, HISS and r²SCAN", "relaxation_energy_eV": {"HSE06": 0.91, "DD-r²SCAN": 0.99, "HISS": 1.02, "r²SCAN": 0.85}, "phonon_energy_meV": {"HSE06": 31, "DD-r²SCAN": 32, "HISS": 32, "r²SCAN": 29}, "Huang_Rhys_factor": {"HSE06": 24.0, "DD-r²SCAN": 26.0, "HISS": 26.0, "r²SCAN": 23.0}}], "electron_capture": {"reaction": "C_O–Ca_Hf(+1) + e⁻ → C_O–Ca_Hf(0)", "centre": "attractive", "energy_released_eV": {"HSE06": 0.59, "DD-r²SCAN": 0.97, "HISS": 0.72, "r²SCAN": 0.29}, "barrier_rests_on_an_extended_curve_in": "HSE06, DD-r²SCAN, HISS and r²SCAN", "barrier_on_the_curves_eV": {"HSE06": 0.03, "DD-r²SCAN": 0.0, "HISS": 0.02}, "Marcus's_barrier_eV": {"HSE06": 0.04, "DD-r²SCAN": 0.0, "HISS": 0.03, "r²SCAN": 0.11}, "absorbed_light_that_frees_the_carrier_eV": {"HSE06": 1.65, "DD-r²SCAN": 2.1, "HISS": 1.88, "r²SCAN": 1.28}, "doubts_on_the_cross_section": "The coupling along the line is very weak, as it is where symmetry forbids it, so other vibrations, or a band just past the edge, may carry the capture. An attractive centre often captures much faster through its hydrogen-like states.", "direct_multiphonon_cross_section_at_300_K_cm²": {"HSE06": 5.5e-16, "DD-r²SCAN": 1.8e-15, "HISS": 7.3e-16, "r²SCAN": 4.3e-17}, "its_range_among_the_hybrids_in_decades": 0.5, "in_HSE06": {"coupling_eV_per_u½Å": 0.0031, "coupling_taken_at": "C_O–Ca_Hf(0)", "Sommerfeld_factor_at_300_K": 10.0, "coefficient_at_300_K_cm³_per_s": 5.1e-09, "cross_section_cm²": {"150 K": 9.9e-16, "450 K": 3.9e-16}, "its_activation_energy_near_300_K_eV": -0.02}}, "hole_capture": {"reaction": "C_O–Ca_Hf(0) + h⁺ → C_O–Ca_Hf(+1)", "centre": "neutral", "energy_released_eV": {"HSE06": 5.13, "DD-r²SCAN": 5.61, "HISS": 5.86, "r²SCAN": 4.29}, "barrier_rests_on_an_extended_curve_in": "HSE06 and r²SCAN", "barrier_on_the_curves_eV": {"HSE06": "over 2.5", "DD-r²SCAN": "over 2.5", "HISS": "over 2.5", "r²SCAN": "over 2.5"}, "Marcus's_barrier_eV": {"HSE06": "over 2.5", "DD-r²SCAN": "over 2.5", "HISS": "over 2.5", "r²SCAN": "over 2.5"}, "emitted_light_eV": {"HSE06": 4.07, "DD-r²SCAN": 4.48, "HISS": 4.69, "r²SCAN": 3.31}, "its_width_at_0_K_eV": {"HSE06": 0.53, "DD-r²SCAN": 0.54, "HISS": 0.55, "r²SCAN": 0.51}, "doubts_on_the_cross_section": "In HSE06 the capture releases over three times its relaxation energy, where one vibration gives far too little, and other routes usually take over. The coupling along the line is very weak, as it is where symmetry forbids it, so other vibrations, or a band just past the edge, may carry the capture.", "direct_multiphonon_cross_section_at_300_K_cm²": {"HSE06": "under 1e-24", "DD-r²SCAN": "under 1e-24", "HISS": "under 1e-24", "r²SCAN": "under 1e-24"}, "in_HSE06": {"coupling_eV_per_u½Å": 0.0029, "coupling_taken_at": "C_O–Ca_Hf(0)", "Sommerfeld_factor_at_300_K": 1.0}}, "agreement_between_methods": {"the_level_lies": {"in the gap's upper half": "HSE06, DD-r²SCAN, HISS and r²SCAN"}, "the_lower_barrier_on_the_curves_is": {"the electron's": "HSE06, DD-r²SCAN, HISS and r²SCAN"}, "the_electron's_capture_is": {"not inverted": "HSE06, DD-r²SCAN, HISS and r²SCAN"}, "the_hole's_capture_is": {"inverted": "HSE06, DD-r²SCAN, HISS and r²SCAN"}, "range_of_λ_among_the_hybrids_as_percent_of_its_mean": 10}, "atoms_in_HSE06": {"orbital_that_takes_the_carrier": "By Löwdin's projections at x = 0.5 and one k-point, which can make like atoms differ, it has 39% on Hf3 (mostly d), 17% on Hf5 (mostly d) and 6% on Hf7 (mostly d), and 11% on the half of the atoms that is furthest from the defect.", "bonds_and_near_distances_that_change_most_Å_from_+1_to_0": ["Hf3–Hf5 3.33 → 3.17", "Hf8–O10 2.244 → 2.139", "O9–Hf3 2.107 → 2.191", "O12–Hf3 2.096 → 2.180", "Hf6–O7 2.160 → 2.087", "Hf5–O11 2.131 → 2.181", "Hf5–O13 2.031 → 2.081"], "columns": "atom | place at x = 0, in Å from the defect's middle | move to x = 1, in Å | moments at x = 0 and 1, in μB | Bader charges likewise", "nearest_atoms": ["O1 | 0.37 -0.70 -0.33 | 0.01 -0.01 -0.02 | 0.15 0.15 | -1.31 -1.31", "C1 | 0.37 -0.49 1.00 | 0.03 -0.01 -0.02 | 0.41 0.43 | 0.50 0.49", "Ca1 | -0.91 1.20 -0.63 | -0.03 -0.02 0.03 | 0.01 0.05 | 1.59 1.58", "O2 | 0.56 -1.68 1.78 | 0.02 0.00 -0.01 | 0.09 0.10 | -1.28 -1.28", "Hf1 | 2.17 -1.57 -1.01 | 0.01 -0.01 -0.01 | 0.02 0.02 | 2.77 2.76", "Hf2 | 1.71 1.55 1.55 | -0.04 -0.01 0.00 | 0.08 0.11 | 2.69 2.68", "O3 | 1.01 2.14 -0.26 | -0.01 -0.02 -0.01 | 0.00 0.00 | -1.36 -1.36", "O4 | -1.62 2.65 -2.14 | 0.00 -0.01 0.00 | 0.00 0.00 | -1.40 -1.40", "Hf3 | -1.58 -1.10 2.02 | 0.01 0.11 0.00 | 0.14 0.50 | 2.65 2.33", "O5 | -2.07 2.72 0.62 | 0.01 0.03 -0.01 | 0.00 0.01 | -1.40 -1.40", "Hf4 | -0.52 -1.17 -3.34 | 0.00 0.00 0.00 | 0.00 0.00 | 2.75 2.74", "O6 | -1.93 -0.06 -2.31 | 0.00 0.00 -0.01 | 0.00 0.00 | -1.41 -1.41", "O7 | -2.53 -0.07 0.49 | -0.09 -0.03 -0.07 | 0.01 0.04 | -1.40 -1.42", "O8 | 1.25 -2.06 -2.84 | 0.00 -0.01 -0.01 | 0.00 0.00 | -1.37 -1.38", "O9 | -1.97 -2.58 0.57 | 0.00 0.01 -0.01 | 0.00 0.01 | -1.40 -1.41", "O10 | -2.96 0.07 3.04 | -0.12 -0.02 0.07 | 0.00 0.05 | -1.40 -1.43", "Hf5 | -3.56 1.54 1.55 | 0.08 -0.04 0.01 | 0.00 0.18 | 2.77 2.67", "Hf6 | -3.06 -1.50 -1.05 | 0.00 -0.01 0.00 | 0.00 0.02 | 2.78 2.77", "O11 | -4.29 2.16 -0.35 | 0.01 0.00 0.00 | 0.00 0.00 | -1.36 -1.36", "Hf7 | -1.75 1.09 4.62 | 0.00 -0.01 -0.03 | 0.00 0.07 | 2.78 2.75", "O12 | -2.39 -2.63 3.20 | -0.01 0.01 0.00 | 0.01 0.02 | -1.40 -1.41", "O13 | -4.71 3.05 2.27 | 0.02 -0.01 0.00 | 0.00 0.00 | -1.36 -1.36", "Hf8 | -4.00 -1.53 4.22 | 0.01 0.00 0.00 | 0.00 0.02 | 2.77 2.76"]}, "curves_in_HSE06": {"columns": "x | Q in u½Å | the cell's energy in eV above its own minimum, of C_O–Ca_Hf(+1) | of C_O–Ca_Hf(0). Brackets mark a point that the curve leaves out, as one charge's electrons are changing their state there or before it, and a dash one that wasn't obtained.", "points": ["-1.84 | -4.57 | 2.598 | –", "-1.35 | -3.34 | 1.398 | –", "-0.88 | -2.18 | 0.598 | –", "-0.42 | -1.05 | 0.139 | (0.706)", "0.00 | 0.00 | 0.000 | (0.579)", "0.25 | 0.62 | 0.049 | 0.358", "0.50 | 1.24 | 0.195 | 0.167", "0.75 | 1.86 | 0.440 | 0.043", "1.00 | 2.48 | 0.783 | 0.000", "1.45 | 3.61 | 1.656 | 0.151", "1.90 | 4.71 | 2.818 | 0.609", "2.35 | 5.83 | 4.296 | 1.406", "2.82 | 6.99 | (6.093) | 2.604"]}, "host_crystal": {"primitive_cell_Å": ["5.1136 0.0000 -0.0068", "0.0000 5.1816 0.0000", "-0.8647 0.0000 5.2237"], "supercell_matrix": [[-1, 2, -1], [1, 2, 1], [2, -1, -1]], "nearest_image_Å": 12.4, "means_over_directions_in_r²SCAN": {"optical_permittivity": 4.55, "static_permittivity": 17.6, "mean_longitudinal_optical_phonon_meV": 83}, "masses_of_one_band_and_valley_in_HSE06": {"electron": {"density_of_states": 1.6, "harmonic_mean": 1.3}, "hole": {"density_of_states": 3.1, "harmonic_mean": 2.7}}}, "notes_on_the_results": {"notes_with_values_in_HSE06_unless_they_name_another_method": ["In C_O–Ca_Hf(+1), C has left its site.", "This C_O–Ca_Hf(0) lies 1.69 eV above the lowest that was found at that charge, and so is metastable. The level between the two charges' lowest states is at 3.44 eV from the valence band's edge.", "In C_O–Ca_Hf(0), C has left its site.", "At its own structure C_O–Ca_Hf(0) has a lower electronic state than the one whose values are given: by 0.52 eV in r²SCAN (net spin 0 μB)."]}, "run_times": ["HSE06 relaxation and search for lower electronic states in our DFT code, 4 runs (144 atoms): 38 to 106 s each on one H100.", "HSE06 in our DFT code: both charges' relaxations, the points of both curves, and the searches for lower electronic states (144 atoms): 298 s on one H100.", "HSE06 relaxation of the perfect supercell, and band edges in the primitive cell, in our DFT code (144 atoms): 19 s on one H200.", "HSE06 electron–phonon couplings with the band edges in our DFT code (144 atoms): 110 s on one H100.", "DD-r²SCAN in our DFT code: both charges' relaxations, the points of both curves, and the searches for lower electronic states (144 atoms): 336 s on one H100.", "DD-r²SCAN relaxation of the perfect supercell, and band edges in the primitive cell, in our DFT code (144 atoms): 17 s on one H200.", "HISS in our DFT code: both charges' relaxations, the points of both curves, and the searches for lower electronic states (144 atoms): 344 s on one H100.", "HISS relaxation of the perfect supercell, and band edges in the primitive cell, in our DFT code (144 atoms): 49 s on one H200.", "r²SCAN in our DFT code: both charges' relaxations, the points of both curves, and the searches for lower electronic states (144 atoms): 1,877 s on 32 vCPUs (AMD EPYC 9755).", "r²SCAN relaxation of the perfect supercell, and band edges in the primitive cell, in our DFT code (144 atoms): 20 s on 32 vCPUs (AMD EPYC)."]}